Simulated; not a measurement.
{"formula": "Ta3Mn4Ga", "space_group": "P4/mmm", "property": "electric field gradients and quadrupole couplings", "method": {"name": "r²SCAN", "program": "dft", "known_error": "In our tests on 74 crystals, none a known magnet or with a U, 83 quadrupole couplings lay typically 10% from the measured ones, but small ones can be far off, and in four salts with nearly degenerate d orbitals Fe's Mössbauer splittings were mostly 1.6 to 3 times too large."}, "notes": ["The gradients are for atoms at rest. Vzz is the tensor's principal value of largest size. A coupling is the size of eQVzz/h, for the isotope's tabulated quadrupole moment Q (Stone, IAEA, INDC(NDS)-0833, 2021). A site's number counts its element's sites in the structure's order.", "Spin–orbit coupling is left out, which can move the gradients at and beside Ta. In our tests it moved some heavy elements' by next to nothing, and Bi's in Bi₂Se₃ by over half.", "The gradients are those of the magnetic state, whose order, uneven filling of the orbitals or slight distortion can give a site a gradient or an asymmetry that the structure's symmetry forbids. Where it makes a site's atoms differ, the largest is given. An NQR line leaves out the hyperfine field of that order, which would split it.", "The remaining notes are on the crystal's structure and ground state.", "r²SCAN can give a metal moments that are too large, or that the real one lacks, and can choose the wrong order.", "r²SCAN's large moments on Mn made several metals' volumes over 5% too large in our tests."], "caution": "The crystal's structure or ground state is in some doubt; see the notes after the results.", "structure": {"cell": {"a": 3.061, "c": 12.425}, "sites": [["Ta", "1a", 0, 0, 0], ["Ta", "2g", 0, 0, 0.2437], ["Mn", "2h", 0.5, 0.5, 0.1231], ["Mn", "2h", 0.5, 0.5, 0.3784], ["Ga", "1b", 0, 0, 0.5]], "relaxed_in": "r²SCAN", "starting_structure": "a calculated one from the Alexandria database"}, "values": {"sites": {"Ta1": {"Vzz_1e21_V_per_m2": -3.92, "asymmetry": 0.0, "isotope": "181Ta", "quadrupole_coupling_size_MHz": 300, "highest_NQR_line_MHz": 64.4}, "Ta2": {"Vzz_1e21_V_per_m2": 8.25, "asymmetry": 0.0, "isotope": "181Ta", "quadrupole_coupling_size_MHz": 633, "highest_NQR_line_MHz": 136}, "Mn1": {"Vzz_1e21_V_per_m2": -0.34, "asymmetry": 0.0, "isotope": "55Mn", "quadrupole_coupling_size_MHz": 2.75, "highest_NQR_line_MHz": 0.824}, "Mn2": {"Vzz_1e21_V_per_m2": -1.19, "asymmetry": 0.0, "isotope": "55Mn", "quadrupole_coupling_size_MHz": 9.46, "highest_NQR_line_MHz": 2.84}, "Ga": {"Vzz_1e21_V_per_m2": -3.15, "asymmetry": 0.0, "Vzz_axis": "along c", "isotope": "69Ga", "quadrupole_coupling_size_MHz": 13.0, "highest_NQR_line_MHz": 6.51}}}, "ground_state": {"method": "r²SCAN", "program": "dft", "energy_above_hull_meV_per_atom": 64, "magnetic_order": "ferromagnetic", "kind_of_order_is_decided_in_this_method": false}, "notes_on_the_results": {"notes": ["By Löwdin's projections, Ga's p orbital along the axis of Vzz holds 1.04 electrons, and the two across it 0.87 each on average. These counts move charge from anions to cations, so they compare only between sites with like neighbours, and to about 0.03 electron. In our tests an imbalance of under 0.2 electron followed the gradient poorly.", "At Ta1, Ta2, Mn1 and Mn2, a coarser mesh of k-points may change the gradient by up to a quarter, or by 0.04 × 10²¹ V/m² where it is small.", "The remaining notes are on the crystal's structure and ground state.", "The magnetic order is undecided, since the lowest states are too close to rank with confidence."]}, "run_times": {"this_property": ["r²SCAN single point with electric field gradients, 2 runs (8 atoms, spin-polarised): 34 s (1,734 k-points) and 56 s (3,528 k-points) on 16 vCPUs (AMD EPYC).", "r²SCAN single point (8 atoms, 784 k-points, spin-polarised): 79 s on 4 vCPUs (AMD EPYC).", "Together these used 29 vCPU-minutes."]}}